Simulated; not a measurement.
{"formula": "Ni3SiP", "space_group": "Pmc2_1", "property": "relaxed structure and formation energy", "method": {"name": "r²SCAN", "program": "dft", "known_error": "On compounds other than oxides and halides in our tests, it missed measured formation enthalpies by 0.06 eV per atom and volumes by 1.6% on average. Its competing phases and elements may have used any of our builds. Put on one zero, their energies agreed within 0.13 meV per atom in nine of ten, but about one magnetic run in fifty ended in another state."}, "notes": ["A learned potential took the relaxation's first steps, and DFT finished it. No distortion of lower symmetry was looked for, except any that an order of spins or orbitals brings, so the crystal may be unstable against one.", "The hull is built from a list of measured and predicted phases of these elements, in the same method. Most of those were relaxed by a learned potential and then loosely by DFT, which in a few left the potential's cell as it was.", "In our tests the cohesive energies of 22 transition metals missed by 0.4 eV per atom on average, and a compound carries its elements' errors in proportion.", "The states at the Fermi level are averaged over about 0.1 eV.", "A label such as Ni1 counts that element's sites, in the structure's order.", "The formation energy is relative to ferromagnetic fcc Ni, diamond Si and black P (measured enthalpies usually start from red P or else from white P, which lies higher).", "Our list of phases has no other structure of this formula, so none was compared."], "values": {"formation_energy_eV_per_atom": -0.423, "energy_above_hull_meV_per_atom": 90, "cohesive_energy_eV_per_atom": 4.83, "band_gap_eV": 0.0, "states_at_fermi_level_per_eV_per_atom": 0.39, "unenhanced_sommerfeld_coefficient_mJ_per_K2_per_mol_of_atoms": 0.91, "density_g_per_cm3": 6.23, "volume_Å3_per_atom": 12.54, "magnetic_order": "none", "dimensions_of_bonding": 3, "is_polar": true, "nearest_neighbours_Å": {"Ni–P": 2.15, "Ni–Si": 2.25}, "neighbours": {"Ni1": "1 P at 2.23 Å, 4 Si (2 at 2.32 and 2 at 2.63 Å) and 8 Ni at 2.55 to 2.78 Å", "Ni2": "2 P at 2.15 and 2.16 Å, 2 Si at 2.25 Å and 4 Ni (2 at 2.53, 1 at 2.55 and 1 at 2.57 Å)", "Ni3": "2 P at 2.21 Å, 2 Si at 2.27 and 2.32 Å and 6 Ni (2 at 2.53, 2 at 2.56 and 2 at 2.78 Å)", "Si": "8 Ni (6 at 2.25 to 2.32 and 2 at 2.63 Å)", "P": "5 Ni at 2.15 to 2.23 Å"}, "shortest_distances_of_other_pairs_Å": {"Si–Si": 3.18}, "lowest_mixture_of_other_formulas": [{"formula": "Ni6Si2P", "space_group": "P-62m", "share_of_atoms": 0.491, "formation_energy_eV_per_atom": -0.533, "structure_is_by_analogy": true}, {"formula": "Ni5P4", "space_group": "P6_3mc", "share_of_atoms": 0.327, "formation_energy_eV_per_atom": -0.504, "structure_is_from": "the Materials Project"}, {"formula": "NiSi", "space_group": "Pnma", "share_of_atoms": 0.182, "formation_energy_eV_per_atom": -0.475, "structure_is_from": "the Materials Project"}], "energy_above_that_mixture_meV_per_atom": 90}, "structure": {"cell": {"a": 3.673, "b": 6.583, "c": 5.187}, "sites": [["Ni", "2a", 0, 0.0728, 0], ["Ni", "2a", 0, 0.3077, 0.391], ["Ni", "2b", 0.5, 0.2021, 0.6994], ["Si", "2b", 0.5, 0.1399, 0.2584], ["P", "2a", 0, 0.3719, 0.7981]], "relaxed_in": "r²SCAN", "before_relaxation": {"source": "a calculated one from the Alexandria database", "space_group": "Pmc2_1", "cell": {"a": 3.745, "b": 6.694, "c": 5.108}, "sites": [["Ni", "2a", 0, 0.0691, 0], ["Ni", "2a", 0, 0.3081, 0.3873], ["Ni", "2b", 0.5, 0.2057, 0.7072], ["Si", "2b", 0.5, 0.1387, 0.2562], ["P", "2a", 0, 0.3717, 0.8056]]}}, "notes_on_the_results": {"notes": ["No lower state came from starting with parallel spins."]}, "run_times": {"relaxation_and_ground_state": ["The learned potential PET-OMat, first guess at the structure, which DFT may not use (10 atoms): 13 s on 4 vCPUs (AMD EPYC).", "r²SCAN single point, 5 runs (10 atoms): from 22 s (240 k-points, light settings) to 52 s (240 k-points, spin-polarised, light settings) on 4 vCPUs (Intel Xeon), summing to 2.6 min.", "r²SCAN relaxation (10 atoms, 280 k-points, 6 steps): 9 s on 16 vCPUs (AMD EPYC).", "r²SCAN single point with band energies (10 atoms, 360 k-points, bands at 310 k-points): 14 s on 16 vCPUs (AMD EPYC).", "Together these used 17 vCPU-minutes."]}}